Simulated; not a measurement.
{"formula": "C10H10F6N2Ti", "space_group": "Ibam", "property": "band gap", "method": {"name": "HSE06, without phonons or spin–orbit coupling, but for the values that name the coupling", "program": "dft", "known_error": "In our tests on crystals of molecules or rare-gas atoms, HSE06's gap was 2 to 4.6 eV narrower than our G₀W₀'s and 3.8 narrower than one measured band gap, though 0.3 above one edge of absorption."}, "notes": ["HSE06's band edges were sought on its k-mesh, at points where the ground state's bands lie at or near their edges, and where its own levels pointed to a narrower gap. So a place that symmetry doesn't fix is usually taken from those bands, and is only rough.", "Coordinates of k are in the reciprocal axes of the conventional cell."], "structure": {"cell": {"a": 6.874, "b": 11.772, "c": 13.118}, "sites": [["N", "8g", 0, 0.2064, 0.25], ["H", "8g", 0, 0.119, 0.25], ["H", "16k", 0.1117, 0.4213, 0.0964], ["H", "16k", 0.1153, 0.2089, 0.1041], ["Ti", "4c", 0, 0, 0], ["C", "8g", 0, 0.4376, 0.25], ["C", "16k", 0.0605, 0.3779, 0.1637], ["C", "16k", 0.0634, 0.2609, 0.1663], ["F", "8h", 0, 0, 0.1445], ["F", "8j", 0.1331, 0.8621, 0], ["F", "8j", 0.2367, 0.0779, 0]], "relaxed_in": "r²SCAN+rVV10", "starting_structure": "a measured one from the Crystallography Open Database"}, "values": {"band_gap_eV": 4.53, "gap_type": "direct", "valence_top_at": "near k = (0.26, 0, 0)", "conduction_bottom_at": "near k = (0.26, 0, 0)", "least_direct_gap_eV": 4.53, "band_gap_with_spin_orbit_eV": 4.53}, "ground_state": {"method": "r²SCAN+rVV10", "program": "dft", "energy_above_hull_meV_per_atom": 176, "band_gap_eV": 3.77, "magnetic_order": "none"}, "notes_on_the_results": {"notes": ["The conduction bands are as low at Γ, to within 0.01 eV.", "Spin–orbit coupling doesn't change the gap in r²SCAN on this structure, and so is taken not to change HSE06's."]}, "run_times": {"this_property": ["HSE06 single point with band energies (58 atoms, 16 k-points, bands at 5 k-points): 23 s on 16 vCPUs (AMD EPYC).", "r²SCAN single point (58 atoms, 24 k-points): 14 s on 4 vCPUs (AMD EPYC).", "r²SCAN single point (58 atoms, 96 k-points): 10 s on 16 vCPUs (AMD EPYC).", "r²SCAN single point with band energies, 2 runs (58 atoms, 24 k-points): 8 s (bands at 17 k-points) and 9 s (bands at 35 k-points) on 16 vCPUs (AMD EPYC).", "r²SCAN+SOC single point with band energies (58 atoms, 24 k-points, with a search for the band edges over many further k-points): 17 s on 16 vCPUs (AMD EPYC).", "Together these used 19 vCPU-minutes.", "Of these, the runs added for a study of the band edges with spin–orbit coupling (methods run: r²SCAN, r²SCAN+SOC) used 13 vCPU-minutes.", "A calculation may also rest on runs that weren't added for it."]}}